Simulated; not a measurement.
{"formula": "URuS3", "space_group": "Pnma", "property": "refractive index and optical absorption", "method": {"name": "r²SCAN by independent particles, moved to HSE06's gap, without excitons, local fields, phonons or spin–orbit coupling", "program": "dft", "known_error": "We have no test on magnets, and in our tests on 54 other crystals with direct gaps over 1.2 eV, it missed the refractive index measured below the gap by 3% on average."}, "notes": ["Spin–orbit coupling, which is left out, splits a partly filled f shell, and may change the gap and this spectrum markedly.", "The onsets share the error of HSE06's gap. We have no test on such magnets, and in our tests on four magnetic dioxides of actinides HSE06 missed the measured gap by 0.3 eV on average.", "The remaining notes are on the crystal's structure and ground state.", "A partly filled 5f shell has several states in r²SCAN, and a calculation can end in one that is up to 0.1 eV per atom above the lowest, with another gap and another ranking of the magnetic orders.", "The ground state's moments on uranium are the spins alone, without the orbital moments that spin–orbit coupling brings. The real moments on uranium, and their order, may be quite different, or they may vanish.", "r²SCAN puts the filled 5f levels of uranium too high and the empty ones too low, so the real gap may be much wider than r²SCAN's.", "r²SCAN can choose the wrong magnetic order, or give one to a crystal that really has none."], "caution": "Some of these results are doubtful; see the notes after them.", "values": {"refractive_index_at_long_wavelengths": 3.74, "electronic_permittivity": 14.0, "refractive_index_at_589_nm": 4.36, "refractive_index_at_589_nm_by_polarisation": {"along a": 4.98, "along b": 4.5, "along c": 3.58}, "birefringence_at_long_wavelengths": 0.22, "birefringence_at_589_nm": 1.322, "abbe_number": null, "onset_of_direct_absorption_at_1_per_μm_eV": 1.61, "onset_above_band_gap_eV": 0.05, "onset_of_direct_absorption_at_10_per_μm_eV": 1.85, "direct_absorption_at_589_nm_per_μm": 35, "efficiency_of_an_ideal_solar_cell_0.5_μm_thick_by_direct_absorption_percent": 28.8}, "structure": {"cell": {"a": 6.942, "b": 8.845, "c": 5.969}, "sites": [["U", "4c", 0.1166, 0.25, 0.4335], ["Ru", "4a", 0, 0, 0], ["S", "4c", 0.4563, 0.25, 0.6456], ["S", "8d", 0.1846, 0.5567, 0.6568]], "relaxed_in": "r²SCAN", "starting_structure": "a calculated one from the Materials Project"}, "ground_state": {"method": "r²SCAN", "program": "dft", "energy_above_hull_meV_per_atom": 4, "magnetic_order": "antiferromagnetic"}, "notes_on_the_results": {"notes": ["Every transition is moved up by 1.21 eV, which makes the least direct gap 1.61 eV, as in HSE06. The band gap in HSE06 is 1.56 eV, and without phonons nothing is absorbed between the two.", "The transition across r²SCAN's least direct gap is weak: its Kane energy 2|p|²/m is 0.07 eV, as a mean over polarisations (0.00 along a, 0.00 along b and 0.22 along c). That is summed over the 2 transitions within about 0.03 eV of the lowest. The first transition at that point whose mean Kane energy is 1 eV or more lies 2.16 eV higher.", "Some polarisation reaches 1 per μm at 1.61 eV, and at 1.71 eV all of them do, a spread of 0.09 eV. By axis, it is first reached at 1.67 eV along a, 1.71 eV along b and 1.61 eV along c.", "Up to 9 eV, the mean ε₂, smoothed by 0.1 eV, has a peak of 16 at 2.8 eV.", "Light of 589 nm lies above the direct gap, so the index there is the real part of a complex one, which we haven't tested and which can change fast with the wavelength. The mean index doesn't rise from 656 nm to 486, where it is 5.24 and 4.18, so it has no Abbe number.", "Sunlight (AM1.5G) offers 26.8 mA/cm² above the band gap of 1.56 eV, of which a film 500 nm thick on a mirror, with no reflection at its front, absorbs 24.8 by direct transitions. With only the radiative loss of a perfect absorber with that gap, a film's efficiency would be 28.8%. That is as uncertain as the absorption near the edge.", "The shift exceeds the gap that it corrects, so the strength of the absorption near the edge is uncertain. Where that absorption is strong, the index is uncertain too, even at long wavelengths. In a magnet one shift for all transitions is crude, and those within an ion's own shell, which colour many such crystals, are missing. With uranium, spin–orbit coupling could lower the edge by anything from almost nothing to about 1.2 eV, and no value from this spectrum is corrected for that. If p, d or f levels of uranium form a band edge, spin–orbit coupling mixes them, which can brighten a weak or forbidden transition, though not one that parity forbids, and can shrink the spread between polarisations. r²SCAN misplaces the f levels of uranium, so the transitions from or to them are unreliable.", "The order of its spins splits polarisations that the given structure makes alike, so the spread of the onsets is unsure, and the birefringence may owe something to that order.", "The remaining notes are on the crystal's structure and ground state.", "The ground state's band edges weren't searched for again with spin–orbit coupling, so its gap with that may be too wide."]}, "run_times": {"this_property": ["HSE06 single point with band energies, with its SCF unconverged, 2 runs (40 atoms, 12 k-points, bands at 7 k-points, spin-polarised): 5.7 to 10 min each on 32 vCPUs (AMD EPYC).", "PBEsol+U single point, with its SCF unconverged, 2 runs (40 atoms, 9 k-points, spin-polarised): 6.4 to 8.0 min each on 4 vCPUs (AMD EPYC).", "PBEsol+U single point (40 atoms, 9 k-points, spin-polarised): 8.4 min on 16 vCPUs (AMD EPYC).", "PBEsol+U single point (40 atoms, 9 k-points, spin-polarised): 1.7 min on 4 vCPUs (AMD EPYC).", "PBEsol+U search for the lowest filling of the orbitals (40 atoms, 9 k-points, spin-polarised, light settings): 5.4 min on 16 vCPUs (AMD EPYC).", "HSE06 single point with band energies (40 atoms, 12 k-points, bands at 7 k-points, spin-polarised): 23 min on 32 vCPUs (AMD EPYC).", "r²SCAN single point with independent-particle optics, with its SCF unconverged, 2 runs (40 atoms, 60 k-points, spin-polarised): 9.7 min (1 k-point for the optics, 184 empty bands) and 11 min (280 empty bands) on 16 vCPUs (AMD EPYC).", "r²SCAN single point with independent-particle optics, 2 runs (40 atoms, 60 k-points, spin-polarised): 18 min (1 k-point for the optics, 184 empty bands) and 72 min (280 empty bands, k·p interpolation between the k-points) on 32 vCPUs (Intel Xeon).", "Together these used 79 vCPU-hours."]}}